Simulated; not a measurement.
{"formula": "Sr2MgMoO6", "space_group": "I4/m", "property": "electronic permittivity and Born charges", "method": {"name": "HSE06 perturbation theory, with the ions held, on the structure from r²SCAN", "program": "dft", "known_error": "In our tests of HSE06 on 19 crystals without moments, the electronic permittivity was typically 2% from the measured one, and at worst 35% too low."}, "notes": ["The indices and the reflectance, at normal incidence, hold well below the gap and above the vibrations, and the polarisability is by Clausius and Mossotti's relation. A single permittivity is a mean over directions, and the single index and the reflectance follow from the mean electronic permittivity. The principal indices are listed lowest first, and the birefringence is their spread.", "Tensors have x along a and y in the plane of a and b, and a Born tensor is that of the atom at its site's listed position, with a row for each direction of the field. An element's sites are numbered in the structure's order.", "The structure's stability wasn't tested in HSE06.", "The remaining notes are on the crystal's structure and ground state.", "A measured crystal that otherwise matches it is reported with a distortion to a lower symmetry, which the calculated one lacks.", "The gap in r²SCAN is typically 20 to 30% too narrow, by our tests."], "values": {"electronic_permittivity": 4.16, "refractive_index": 2.04, "principal_refractive_indices": [2.037, 2.037, 2.044], "birefringence": 0.007, "reflectance_below_the_gap": 0.117, "electronic_polarisability_Å3_per_formula_unit": 15.1, "electronic_permittivity_tensor": [[4.15, 0, 0], [0, 4.15, 0], [0, 0, 4.18]], "born_charges_e": [{"site": "Sr", "mean": 2.54, "tensor": [[2.51, -0.09, 0], [0.09, 2.51, 0], [0, 0, 2.62]]}, {"site": "Mg", "mean": 2.89, "tensor": [[2.89, 0.22, 0], [-0.22, 2.89, 0], [0, 0, 2.91]]}, {"site": "Mo", "mean": 6.98, "tensor": [[6.99, 0.04, 0], [-0.04, 6.99, 0], [0, 0, 6.96]]}, {"site": "O1", "mean": -2.49, "tensor": [[-1.8, -0.06, 0], [0.06, -1.8, 0], [0, 0, -3.86]]}, {"site": "O2", "mean": -2.5, "tensor": [[-3.24, -0.99, 0], [-1.01, -2.4, 0], [0, 0, -1.85]]}]}, "structure": {"cell": {"a": 5.559, "c": 7.959}, "sites": [["Sr", "4d", 0, 0.5, 0.25], ["Mg", "2a", 0, 0, 0], ["Mo", "2b", 0, 0, 0.5], ["O", "4e", 0, 0, 0.259], ["O", "8h", 0.2239, 0.2946, 0]], "relaxed_in": "r²SCAN", "starting_structure": "a measured one from the Crystallography Open Database"}, "ground_state": {"method": "r²SCAN", "program": "dft", "energy_above_hull_meV_per_atom": 0, "magnetic_order": "none"}, "notes_on_the_results": {"notes": ["The remaining notes are on the crystal's structure and ground state.", "The crystal's relaxation began in space group P-1 with 10 atoms in the primitive cell, and ended within 0.03 Å of the higher symmetry of space group I4/m."]}, "run_times": {"this_property": ["HSE06 single point (10 atoms, 60 k-points): 16 s on 16 vCPUs (AMD EPYC).", "HSE06 DFPT permittivity and Born charges with their ground state (10 atoms, 60 k-points, 144-point k-mesh for the field's response in a reduced basis, 504-point k-mesh for the sum of the electric susceptibility, 3×3×3 k-mesh for the exact exchange in that response): 63 min on 32 vCPUs (Intel Xeon).", "Together these used 34 vCPU-hours."]}}